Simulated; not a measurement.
{"formula": "PdSe2", "space_group": "Pbca", "property": "relaxed structure and ground state", "method": {"name": "HSEsol", "program": "dft", "in_general": "The crystal is relaxed with density functional theory in a plane-wave PAW code, using HSEsol, a hybrid of PBEsol with a quarter of exact exchange at short range, with spin. DFT starts from a learned potential's guess (PET-MAD or PET-OMat) where that lies near the starting structure, and from the starting structure too where the guess goes far. A few collinear magnetic orders are tried wherever a moment survives, and the relaxation keeps the starting symmetry unless such an order lowers it. All this is at 0 K, for perfectly ordered crystals, without zero-point energy, spin–orbit coupling, a Hubbard U or long-range dispersion forces. Here r²SCAN relaxes each crystal first and searches its magnetic orders. HSEsol then relaxes it again on a coarser k-mesh, and its energy is corrected to the usual mesh by the change that r²SCAN shows between the two. In HSE06, where we tested it, that leaves an error of about 2 meV per atom in an insulator, and up to 20 in a metal. Where both functionals give a crystal no moments and a gap of over 0.15 eV, and r²SCAN shows that the coarser mesh displaces its structure, that is corrected in the same way.", "caveats": ["HSEsol keeps HSE06's screening length, which HSE06's authors chose partly by its agreement with 13 solids' measured band gaps, and this crystal may have been among them."]}, "values": {"volume_Å3_per_atom": 22.24, "density_g_per_cm3": 6.58, "formation_energy_eV_per_atom": -0.42, "band_gap_eV": 1.0, "least_direct_gap_eV": 1.55, "magnetic_order": "none"}, "structure": {"cell": {"a": 5.68, "b": 5.817, "c": 8.078}, "sites": [["Pd", "4a", 0, 0, 0], ["Se", "8c", 0.1111, 0.1186, 0.411]], "relaxed_in": "HSEsol", "starting_structure": "a measured one from the Crystallography Open Database", "before_relaxation": {"space_group": "Pbca", "cell": {"a": 5.72, "b": 5.8, "c": 7.67}, "sites": [["Pd", "4a", 0, 0, 0], ["Se", "8c", 0.11, 0.12, 0.41]]}}, "measured": ["Measured at an unlisted temperature: a = 5.720 Å, b = 5.800 Å and c = 7.670 Å (Naturwissenschaften 44, 229, 1957; COD 1539273). The relaxed volume is 4.9% larger. In the measured cell, the relaxed fractional coordinates put every atom within 0.02 Å of its measured place."], "notes_on_the_results": {"notes": ["Relaxed PdSe₂: space group Pbca, 12 atoms in the primitive cell, 22.24 Å³ per atom, 6.58 g/cm³", "Neighbours: Pd has 6 Se (4 at 2.42 and 2 at 3.45 Å) [PdSe₄ square, angles 86 to 94°; 2 more Se at 3.61 Å]. Se has 1 Se at 2.36 Å and 3 Pd (2 at 2.42 and 1 at 3.45 Å).", "The strongest bonds, judged by their lengths, form layers, and the shortest contact between those is Pd–Se at 3.45 Å.", "Formation energy: −0.420 eV per atom, from fcc Pd (space group Fm-3m, ferromagnetic in the lowest state that our search found in HSEsol, unlike the real metal) and trigonal Se (space group P3_121).", "Magnetism: no moments. No lower state with moments came from a search in r²SCAN, or from a start with high spins in HSEsol.", "r²SCAN had relaxed the crystal to 23.09 Å³ per atom.", "Band gap (HSEsol): 1.00 eV, indirect, from Γ to a point near k = (0.34, 0.44, 0.03). The least direct gap is 1.55 eV, at a point near k = (0.29, 0, 0). On this structure r²SCAN's gap is 0.42 eV, and its least direct gap is 0.96 eV. Here k is in the reciprocal axes of the conventional cell."]}, "run_times": {"this_calculation": ["r²SCAN single point, 4 runs (12 atoms): from 6 s (36 k-points) to 42 s (192 k-points) on 4 vCPUs, summing to 93 s.", "r²SCAN relaxation, 2 runs (12 atoms): 23 s (150 k-points, 2 steps) and 50 s (72 k-points, 9 steps) on 16 vCPUs (Intel Xeon).", "HSEsol single point, 4 runs (12 atoms, 36 k-points): from 66 s to 3.7 min (spin-polarised) on 16 vCPUs, summing to 11 min.", "PBEsol+U single point (12 atoms, 8 k-points, spin-polarised): 7 s on 4 vCPUs (AMD EPYC).", "HSEsol relaxation (12 atoms, 36 k-points, 6 steps): 4.5 min on 16 vCPUs (AMD EPYC).", "r²SCAN single point with band energies (12 atoms, 96 k-points, bands at 115 k-points): 12 s on 16 vCPUs (AMD EPYC).", "r²SCAN single point with band energies, 2 runs (12 atoms, 96 k-points): 16 s (bands at 15 k-points) and 22 s (bands at 36 k-points) on 4 vCPUs (AMD EPYC).", "HSEsol single point with band energies (12 atoms, 64 k-points, bands at 5 k-points): 2.2 min on 16 vCPUs (AMD EPYC).", "Together these used 5.2 vCPU-hours."]}}